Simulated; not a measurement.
{"formula": "Ca2FeO4", "space_group": "Pbam", "property": "band gap", "method": {"name": "HSE06, without phonons or spin–orbit coupling", "program": "dft", "known_error": "In our tests on 44 magnetic insulators of 3d metals, HSE06 missed the measured gap, mostly an edge of absorption, by 0.7 eV on average, and was usually too wide."}, "notes": ["HSE06 can hold up moments and open a false gap in a compound that is really a metal, as many with one d electron or a mixed valence are.", "The remaining notes are on the crystal's structure and ground state.", "r²SCAN+U can choose the wrong magnetic order, or give one to a crystal that really has none."], "caution": "The crystal's structure or ground state is in some doubt; see the notes after the results.", "structure": {"cell": {"a": 5.728, "b": 9.077, "c": 3.215}, "sites": [["Ca", "4g", 0.0877, 0.3184, 0], ["Fe", "2b", 0, 0, 0.5], ["O", "4g", 0.2209, 0.0534, 0], ["O", "4h", 0.12, 0.8142, 0.5]], "relaxed_in": "r²SCAN+U (U = 2.5 eV on Fe)", "starting_structure": "a calculated one from the Open Quantum Materials Database"}, "values": {"band_gap_eV": 0.91, "gap_type": "direct", "valence_top_at": "Γ", "conduction_bottom_at": "Γ", "least_direct_gap_eV": 0.91, "sizes_of_the_largest_moments_within_atomic_spheres_μB": {"Fe": 3.32, "O": 0.13}}, "ground_state": {"method": "r²SCAN+U", "program": "dft", "energy_above_hull_meV_per_atom": 34, "band_gap_eV": 0.0, "magnetic_order": "ferromagnetic", "kind_of_order_is_decided_in_this_method": false}, "notes_on_the_results": {"notes": ["Both edges belong to the majority spin.", "The structure was relaxed as a metal's, since r²SCAN+U leaves it no gap.", "The remaining notes are on the crystal's structure and ground state.", "Another structure of this formula, one built by analogy in space group Pbca, lies 33 meV per atom below the crystal.", "The magnetic order is undecided, since the lowest states are too close to rank with confidence.", "The gap depends on the order: in r²SCAN+U and on the same k-points, another state, with opposed spins and no net moment, has a gap of 0.28 eV.", "The crystal comes out as a metal with its U, which suits insulators: a U favours moments, and an order of charges or orbitals that would open a gap can be missed."]}, "run_times": {"this_property": ["HSE06 single point with band energies, 3 runs (14 atoms, 135 k-points, spin-polarised): from 69 s to 93 s (both of those: bands at 8 k-points) on 16 vCPUs (Intel Xeon), summing to 4.2 min.", "PBEsol+U single point, 6 runs (14 atoms, 20 k-points, spin-polarised): 5 to 8 s each on 4 vCPUs (Intel Xeon), summing to 43 s.", "PBEsol+U search for the lowest filling of the orbitals (14 atoms, 20 k-points, spin-polarised, light settings): 20 s on 4 vCPUs (Intel Xeon).", "Together these used 71 vCPU-minutes."]}}